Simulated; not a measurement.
{"material": "amorphous Si₇₆Na₂₄ oxide", "nominal_atomic_percent": {"Na": 9.09, "O": 62.12, "Si": 28.79}, "how_its_cells_were_made": "The learned potential PET-MAD-S 1.6 cooled 6 melts of about 100 atoms (starting temperature 3600 to 4400 K) at 79 to 96 K/ps, with its pressure corrected to DFT's, to 45% of their starting temperature, and then to 300 K in a few ps. VASP, in r²SCAN+rVV10 without spin, then relaxed each glass's atoms and volume at 0 K. Springs kept the hot anions from pairing. So fast a quench leaves more disorder than a real glass has, and the composition may really crystallise or unmix.", "cell": "Number 6 of 6. One cell's values scatter about the glass's.", "atoms_in_the_cell": {"Na": 8, "O": 60, "Si": 28}, "structure": {"method": "A learned potential's quench, last relaxed in r²SCAN+rVV10 by our DFT code.", "cubic_cell_side_angstrom": 11.524, "positions_angstrom": {"Na": [[3.52, 0.57, 0.98], [7.96, 0.04, 4.66], [2.15, 7.96, 6.49], [10.7, 0.54, 8.45], [6.26, 8.48, 2.38], [4.95, 10.5, 3.64], [5.12, 2.71, 6.18], [5.13, 9.21, 6.63]], "O": [[1.07, 5.53, 5.54], [7.15, 10.49, 2.73], [7.63, 5.38, 2.65], [5.82, 3.57, 2.8], [10.29, 1.24, 3.69], [9.71, 4.15, 9.41], [10.85, 1.65, 1.12], [1.28, 1.83, 3.31], [0.58, 1.12, 5.76], [5.32, 6.22, 8.7], [9.18, 6.46, 8.25], [4.26, 9.88, 1.61], [5.65, 5.64, 4.51], [8.58, 4.51, 0.28], [5.86, 1.09, 1.69], [0.18, 5.68, 8.44], [2.6, 9.62, 11.06], [3.92, 7.53, 0.3], [8.49, 11.5, 9.18], [7.15, 4.43, 9.57], [1.08, 7.36, 10.11], [1.64, 2.8, 0.35], [11.34, 3.4, 4.75], [8.18, 2.22, 10.54], [2.91, 2.29, 5.3], [8.32, 1.31, 2.19], [9.97, 6.04, 2.01], [1.12, 3.32, 7.02], [1.36, 0.3, 0.03], [2.46, 4.22, 3.59], [11.35, 1.85, 10.02], [0.52, 5.09, 0.77], [8.62, 8.96, 8.71], [9.95, 7.54, 10.5], [6.09, 0.59, 10.05], [5.47, 5.48, 11.19], [6.33, 10.14, 8.36], [5.23, 8.35, 4.43], [5.87, 1.37, 4.39], [4.44, 6.99, 6.48], [2.52, 1.08, 7.58], [5.19, 6.14, 2.11], [1.99, 4.81, 10.14], [0.88, 6.31, 3.08], [7.39, 7.01, 10.11], [5.19, 9.57, 10.68], [2.71, 6.45, 8.24], [2.95, 9.99, 6.89], [3.17, 4.99, 0.89], [3.79, 2.02, 2.8], [3.96, 11.18, 9.05], [7.8, 11.35, 0.23], [0.14, 7.71, 1.0], [10.28, 4.56, 6.78], [4.11, 4.36, 7.13], [1.39, 10.79, 9.0], [11.49, 9.66, 10.81], [3.13, 6.66, 4.34], [9.57, 3.51, 2.5], [8.34, 10.71, 6.65]], "Si": [[5.39, 10.72, 9.57], [2.63, 2.63, 3.72], [6.33, 5.8, 9.87], [4.38, 6.05, 0.7], [4.68, 6.94, 4.86], [1.84, 4.38, 0.16], [10.18, 5.19, 8.28], [0.45, 1.7, 11.43], [8.43, 3.8, 10.35], [7.26, 0.16, 1.73], [7.68, 0.7, 10.4], [9.78, 1.92, 2.27], [5.45, 2.0, 3.01], [7.98, 10.33, 8.11], [1.9, 5.65, 4.13], [1.82, 1.97, 6.48], [6.08, 5.13, 3.03], [0.01, 6.28, 1.73], [1.52, 6.06, 9.25], [0.07, 1.84, 4.39], [0.18, 4.26, 6.08], [4.15, 5.82, 7.63], [8.92, 4.83, 1.84], [1.34, 10.5, 10.61], [2.71, 11.04, 8.03], [4.0, 9.17, 0.24], [8.76, 7.53, 9.4], [11.41, 8.06, 10.97]]}}, "density": {"method": "The volume that VASP's r²SCAN+rVV10 gave after the learned potential's quench.", "known_error": "It was 4% from the measured density (root mean square) in 45 oxide glasses and dense films.", "caution": "Some of these results are doubtful; see the notes after them.", "g_per_cm3": 2.09, "notes_on_the_results": {"caution": ["In this cell, 9.5% of the volume lies over 2.2 Å from any atom, where another cell of this glass has 2%. Such holes can put the density, the conductivity and the dielectric constants far under a dense film's."]}}, "thermal_conductivity": {"method": "Calculated by the harmonic theory of Allen and Feldman, in r²SCAN+rVV10 without spin, by our plane-wave PAW DFT code. That relaxed the cell's atoms again at its volume, to 0.003 eV/Å, and found its force constants by perturbation theory, at 500 eV and Γ. They were interpolated to 4×4×4 wavevectors, with the long-ranged forces of the Born charges. A mode's diffusivity sums its couplings to the others by the heat flux, and we gave that sum's delta function a Gaussian's standard deviation of 1.4 meV, which is four spacings of the lower half of the modes. The modes have Bose–Einstein statistics, and the structure is frozen at every temperature. Anharmonicity, the long free paths of sound waves, any electrons' heat and a film's interfaces are left out.", "known_error": "It usually reads low, and it failed its check on films. For about 55 bulk oxide glasses at room temperature, it gave a median 0.8 of the measured value, and 0.65 to 1.1 for eight in ten. About a quarter of those were measured as diffusivities, which we multiplied by our own heat capacities. For 19 oxide and nitride films the median was 0.8 too, but that range was 0.5 to 1.6, and it predicted the changes between one laboratory's films no better than assuming none. In–Zn and In–Ga–Zn oxides read 0.45 to 0.75, and no oxide of Hf or Zr could be checked. Other temperatures are nearly unchecked, and the cold values can be much lower still, as Si₃N₄'s was at 100 K.", "at_300_k_w_per_m_k": 0.806, "along_x_y_and_z_at_300_k_w_per_m_k": [0.935, 0.75, 0.735], "by_temperature_w_per_m_k": {"100 K": 0.432, "150 K": 0.581, "200 K": 0.681, "250 K": 0.753, "300 K": 0.806, "400 K": 0.88, "500 K": 0.927, "600 K": 0.957}}, "dielectric_response": {"method": "Perturbation theory in r²SCAN+rVV10 by our DFT code, on a shifted 2×2×2 mesh, with the ions' part from the harmonic modes at Γ. One soft mode can dominate that part in a cell.", "known_error": "These weren't themselves checked against measurements. In 356 oxide cells both constants were a median 2% above those of a method in VASP, whose static constant erred by about 25% against measured oxides. That one was 1.6 to 1.8 times too high for five of nine films with much La or Zr, and only 0.4 to 0.6 of the four highest measured constants, those of Nb₂O₅, SrTa₂O₆, LaLuO₃ and a bismuth borate.", "electronic_dielectric_constant": 2.07, "static_dielectric_constant": 4.65, "mean_born_charges_e": {"Na": 1.07, "O": -1.58, "Si": 3.09}}, "run_times": ["r²SCAN+rVV10 relaxation, perturbation theory with a field and Allen–Feldman sums in our DFT code (96 atoms): 383 s on 16 vCPUs (AMD EPYC)."]}